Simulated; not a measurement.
{"formula": "NbNiZn2", "space_group": "P4/mmm", "property": "optical response and colour of a metal", "method": {"name": "r²SCAN", "program": "dft", "known_error": "In our tests on 21 metals, its reflectance near 633 nm missed the measured one by 4 percentage points in the median, but by 19 to 28 in copper, TiN and AuAl₂, and in an earlier test by 38 in VN."}, "notes": ["The spectrum is that of independent particles, without local fields or spin–orbit coupling. The free electrons' damping isn't calculated, but taken as 0.1 eV. The transitions between bands are smeared by 0.1 eV, and their lifetimes, which would smooth peaks and dips, are left out.", "A reflectance is a flat surface's at normal incidence, and the colour is that of its mirror reflection in daylight. They and ε are means over polarisations. The film is free-standing and has that mean ε, and the sunlight is AM1.5G. The sphere is far smaller than the wavelength, and a value for a range is a mean over photon energy. The dip is the lowest clear local minimum from 390 to 750 nm, and its place is only rough.", "These are the figures of the magnetic order that is given, and can change much with that order. The plasma energy and colour can be far off if the moments are false.", "The lowest plasmon is taken as the first energy at which ε₁ rises through zero with an ε₂ under 2, or under 5 if that zero is sharp. The strongest peak of energy loss can lie far higher. Over 8 eV ε₁ often grazes zero, so the plasmon can be many eV wide, and another zero could have counted. Its energy hasn't been tested against measurement."], "caution": "The crystal's structure or ground state is in some doubt; see the notes after the results.", "structure": {"cell": {"a": 2.857, "c": 6.726}, "sites": [["Nb", "1a", 0, 0, 0], ["Ni", "1b", 0, 0, 0.5], ["Zn", "2h", 0.5, 0.5, 0.2881]], "relaxed_in": "r²SCAN", "starting_structure": "a calculated one from the Alexandria database"}, "values": {"unscreened_plasma_energy_of_free_electrons_eV": 5.57, "least_unscreened_plasma_energy_over_polarisations_eV": 5.11, "polarisation_of_plasmon_and_onset": "across c", "lowest_plasmon_eV": 17.04, "interband_onset_eV": null, "reflectance_percent": {"450 nm": 56, "550 nm": 44, "633 nm": 43, "650 nm": 43}, "permittivity_at_633_nm": {"ε1": 2.3, "ε2": 12}, "dip_in_reflectance": {"wavelength_nm": 640, "reflectance_percent": 43}, "interband_ε2": {"0.5 eV": 55, "0.75 eV": 48, "1 eV": 33, "1.25 eV": 18, "1.5 eV": 13, "2 eV": 12, "3 eV": 16, "5 eV": 8.5}, "colour_CIELAB": {"L*": 73, "a*": 2, "b*": -10, "C*": 10}, "sunlight_absorbed_by_an_opaque_piece_percent": 40, "daylight_through_a_10_nm_film_percent": 29, "width_of_hyperbolic_range_eV": 0.0, "absorption_of_a_small_sphere_in_water_um2_per_um3": {"400 to 700 nm": 14, "700 to 1350 nm": 7.1}, "mean_interband_ε2_from_800_to_2500_nm": 32}, "ground_state": {"method": "r²SCAN", "program": "dft", "energy_above_hull_meV_per_atom": 95, "magnetic_order": "ferromagnetic"}, "notes_on_the_results": {"notes": ["The free electrons' plasma energy is 5.57 eV (5.8 across c and 5.1 along c). The plasmon is given for light polarised across c, where the crystal conducts best. That polarisation's ε₁ first rises through zero at 1.86 eV, but with an ε₂ of 13 that is too damped to count as a plasmon. The lowest zero that is sharp, or has little loss, is the plasmon at 17.04 eV.", "Up to 8 eV, the mean ε₂ of the transitions between bands has local peaks of 23 at 2.7 eV and 8.7 at 6.2 eV. For light polarised across c, the ε₂ of the transitions between bands is already over 1 at 0.3 eV, the lowest energy that is looked at, so no onset is given. A clear window, in which it stays under 1 just above the plasmon, is looked for only where the plasmon lies under 5 eV.", "At 633 nm, depending on the polarisation, it reflects 46% across c and 36% along c, a contrast of 9 points by the unrounded values.", "Between 0.5 and 5 eV, a small sphere of it in water absorbs with its most prominent peak at 4.28 eV, where its cross-section for each volume is 54 μm² per μm³ and ε is −1.6 + 7.6i for the polarisation that absorbs most. The sphere's plasmon needs ε₁ near −3.5 and a small ε₂.", "From 3.21 eV to 3.74 eV, ε₁ is negative for one polarisation and positive for another, and that is the widest of several such stretches. But to count as hyperbolic it has to be larger in size than ε₂ in both, and no such range is 0.05 eV wide. Within that stretch it comes nearest at 3.52 eV, where ε is −4.5 + 15i across c and 1.9 + 11i along c.", "The remaining notes are on the crystal's structure and ground state.", "DFT often gives a metal weak moments that the real one lacks, so this one's may not be real."]}, "run_times": {"this_property": ["r²SCAN single point with independent-particle optics (4 atoms, 3,888 k-points, 57 bands, k·p interpolation between the k-points, spin-polarised): 3.7 min on 4 vCPUs (Intel Xeon)."]}}